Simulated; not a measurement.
{"formula": "AmBr2", "space_group": "Pnma", "property": "magnetic ground state among collinear orders", "method": {"name": "r²SCAN+rVV10", "program": "dft", "known_error": "On compounds of Ce, Yb and the actinides in our tests, it told rightly whether a magnet has a net moment or is an antiferromagnet in 29 of 41, and gave moments to 30 of 43 that have no magnetic order."}, "notes": ["The moments are spins alone, and a site's is that within a sphere whose radius is about 0.4 of its atom's shortest bond.", "The values with spin–orbit coupling rest on a further run, with no atom moved and the spins started along c. All the others leave it out.", "Nearly all the compounds of Am from which the hull is built are copies of like elements' compounds, so a missing competing phase is likelier than usual.", "In our tests against measurement, r²SCAN bound trivalent americium too weakly, by about 0.8 eV for each Am atom, and tetravalent by 0.4. So it can make americium divalent where it really isn't.", "r²SCAN puts the filled 5f levels of americium too high and the empty ones too low, so the real gap may be much wider than r²SCAN's, as it was by 1.5 to 2 eV in our tests of three dioxides.", "With spin–orbit coupling a gap in r²SCAN+rVV10 is usually too narrow, so it needn't be nearer the real one than the gap without."], "caution": "Some of these results are doubtful; see the notes after them.", "values": {"magnetic_order": "ferromagnetic", "kind_of_order_is_decided_in_this_method": true, "net_moment_μB_per_formula_unit": 7.0, "magnetisation_T": 0.84, "site_moments_μB": {"Am": 6.64}, "with_spin_orbit": {"sizes_of_spin_moments_μB": {"Am": 6.47}, "net_spin_moment_μB_per_formula_unit": 6.87}, "without_it_on_the_same_k_points": {"sizes_of_spin_moments_μB": {"Am": 6.64}, "net_spin_moment_μB_per_formula_unit": 7.0}, "list_of_orders": [{"order": "parallel spins", "energy_meV_per_magnetic_atom": 0}, {"order": "spins opposed in none of the Am–Am pairs at 4.77 Å, all at 4.94 Å and all at 5.87 Å", "energy_meV_per_magnetic_atom": 3.0}, {"order": "spins opposed in half of the Am–Am pairs at 4.77 Å, half at 4.94 Å and half at 5.87 Å", "energy_meV_per_magnetic_atom": 3.2}, {"order": "spins opposed in half of the Am–Am pairs at 4.77 Å, none at 4.94 Å and half at 5.87 Å", "energy_meV_per_magnetic_atom": 3.3}]}, "structure": {"cell": {"a": 11.178, "b": 4.524, "c": 7.687}, "sites": [["Am", "4c", 0.1739, 0.25, 0.1329], ["Br", "4c", 0.3822, 0.25, 0.8811], ["Br", "4c", 0.3933, 0.25, 0.3755]], "relaxed_in": "r²SCAN+rVV10", "starting_structure": "a guess, made by putting other elements into another crystal's structure, with its cell estimated from like compounds, by learned potentials and a fit to DFT's volumes"}, "ground_state": {"method": "r²SCAN+rVV10", "program": "dft", "energy_above_hull_meV_per_atom": 15}, "notes_on_the_results": {"notes": ["By their coarse meshes of k-points, the list's energies can be several meV off.", "The crystal lies 15 meV per atom above another structure of this formula, one built by analogy with a form of EuBr₂, in space group P4/n.", "The pairs that Br bridges at over 140° are Am–Br–Am at 5.87 Å (142°).", "This is the lowest state found from ten collinear starts. The list's distances and energies, per Am, are from rougher runs with fewer k-points, on the structure relaxed from parallel spins. With the full k-points, and relaxed only where that promised a gain, the best other state lies 3.0 meV per Am higher. The list leaves out further states, from +3.6 up."]}}